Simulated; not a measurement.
{"material": "amorphous Sc₀.₇Al₀.₃O₁.₂₉N₀.₁₄ on GaN", "family": "amorphous insulators on GaN and silicon carbide", "design": {"channel": "GaN", "host": "Sc", "guest": "Al", "share": 0.3, "nitrogen": 0.1}, "what": "one periodic stack of amorphous Sc₀.₇Al₀.₃O₁.₂₉N₀.₁₄ and GaN(0001), with two interfaces", "formula": "Al15Ga120Sc35H18N128O72", "method": "Quenched from the melt with the learned potential PET-MAD, and partly relaxed in r²SCAN with the channel's inner planes held. The barriers use this stack's line-up, HSE06 edges for the channel, and dielectric-dependent PBE0 edges for the vibrating glass. The channel is two mirrored halves, whose backs are capped with hydrogen and face each other across a gap.", "check_against_measurements": {"summary": "Barriers for holes were compared with 18 photoemission values from three groups, mostly of simple oxides on GaN. A change of insulator within one group's values was 0.63 eV off, against 1.03 eV for predicting no change, but among the metal oxides alone it was hardly better than predicting no change. Barriers for electrons failed the same check (1.6 eV off, no better than no change), and oxynitrides, the interface's own dipole and the other properties are unchecked.", "properties": {"barrier for holes": {"bar": "missed, with an error in a change of 0.63 eV, where 0.5 was allowed and predicting no change gives 1.03", "least_change_taken_as_resolved": "0.65 eV"}}, "failed": {"barrier for electrons": "an error in a change of 1.63 eV, against a bar of 0.50 and 1.60 for predicting no change"}}, "known_limit": "Against 12 measured cases on GaN and SiC, ten of this method's conduction edges were within about 0.8 eV, as often high as low. MgO's was about 3 eV too low, and that of an oxide of Al and Ti 1.5 eV too high. So a change in the barrier for electrons between insulators was no better than predicting none.", "caveats": ["By our own rule, a cell is partly crystallised if its cations' strongest Bragg peak is over half a perfect crystal's. Glassy ones have 0.15 to 0.4 of it, and some lie between.", "The hybrid's gaps of these glasses can miss those of real films by about 2 eV either way. Silica's is 9.9 eV against a measured 8.9 (Afanas'ev and Stesmans, 2000), and MgO's barriers on GaN are 2.3 eV for holes and 0.1 for electrons, against a measured 1.2 and 2.8 (Supardan and colleagues, 2019)."], "quench_ps": 13.8, "partly_crystallised": false, "strongest_bragg_peak_of_the_cations": 0.461, "barriers_ev": {"electrons": 1.909, "holes": 0.213}, "r2scan_gap_at_one_k_point_ev": 1.394, "largest_force_left_ev_angstrom": 0.067, "structure_from_learned_potential": {"lattice_angstrom": [[9.567, 5.524, 0.0], [-9.567, 5.524, 0.0], [0.0, 0.0, 45.495]], "sites_fractional": [["Ga", 0.0017, 0.5031, 0.6161], ["Ga", 0.1684, 0.835, 0.6169], ["Ga", 0.0033, 0.0012, 0.6161], ["Ga", 0.1718, 0.3366, 0.6155], ["Ga", 0.3361, 0.6652, 0.6171], ["Ga", 0.3346, 0.1678, 0.6157], ["Ga", 0.5038, 0.5049, 0.6169], ["Ga", 0.6669, 0.8315, 0.6159], ["Ga", 0.5037, 0.0027, 0.6154], ["Ga", 0.6705, 0.3345, 0.6156], ["Ga", 0.8336, 0.6665, 0.6178], ["Ga", 0.8337, 0.1681, 0.614], ["N", 0.1705, 0.6687, 0.6032], ["N", 0.3348, 0.0008, 0.6025], ["N", 0.168, 0.1681, 0.6022], ["N", 0.3373, 0.5017, 0.6022], ["N", 0.5007, 0.8331, 0.6027], ["N", 0.5024, 0.3364, 0.6031], ["N", 0.6698, 0.6676, 0.6024], ["N", 0.8347, 0.9993, 0.6026], ["N", 0.6677, 0.1682, 0.601], ["N", 0.836, 0.5028, 0.6025], ["N", 0.0005, 0.8327, 0.6031], ["N", 0.0038, 0.3366, 0.6024], ["Ga", 0.1675, 0.6671, 0.5599], ["Ga", 0.3333, 0.9998, 0.5595], ["Ga", 0.1667, 0.1668, 0.5593], ["Ga", 0.3341, 0.5005, 0.5594], ["Ga", 0.5, 0.833, 0.5596], ["Ga", 0.5003, 0.334, 0.5597], ["Ga", 0.6672, 0.6664, 0.5595], ["Ga", 0.8335, 0.9994, 0.5594], ["Ga", 0.6664, 0.167, 0.5587], ["Ga", 0.8338, 0.5008, 0.5595], ["Ga", 0.9998, 0.8329, 0.5598], ["Ga", 0.0007, 0.3342, 0.5593], ["N", 0.0, 0.5, 0.5456], ["N", 0.1667, 0.8333, 0.5456], ["N", 0.0, 0.0, 0.5456], ["N", 0.1667, 0.3333, 0.5456], ["N", 0.3333, 0.6667, 0.5456], ["N", 0.3333, 0.1667, 0.5456], ["N", 0.5, 0.5, 0.5456], ["N", 0.6667, 0.8333, 0.5456], ["N", 0.5, 0.0, 0.5456], ["N", 0.6667, 0.3333, 0.5456], ["N", 0.8333, 0.6667, 0.5456], ["N", 0.8333, 0.1667, 0.5456], ["Ga", 0.0, 0.5, 0.5025], ["Ga", 0.1667, 0.8333, 0.5025], ["Ga", 0.0, 0.0, 0.5025], ["Ga", 0.1667, 0.3333, 0.5025], ["Ga", 0.3333, 0.6667, 0.5025], ["Ga", 0.3333, 0.1667, 0.5025], ["Ga", 0.5, 0.5, 0.5025], ["Ga", 0.6667, 0.8333, 0.5025], ["Ga", 0.5, 0.0, 0.5025], ["Ga", 0.6667, 0.3333, 0.5025], ["Ga", 0.8333, 0.6667, 0.5025], ["Ga", 0.8333, 0.1667, 0.5025], ["N", 0.1667, 0.6667, 0.4885], ["N", 0.3333, 1.0, 0.4885], ["N", 0.1667, 0.1667, 0.4885], ["N", 0.3333, 0.5, 0.4885], ["N", 0.5, 0.8333, 0.4885], ["N", 0.5, 0.3333, 0.4885], ["N", 0.6667, 0.6667, 0.4885], ["N", 0.8333, 1.0, 0.4885], ["N", 0.6667, 0.1667, 0.4885], ["N", 0.8333, 0.5, 0.4885], ["N", 0.0, 0.8333, 0.4885], ["N", 1.0, 0.3333, 0.4885], ["Ga", 0.1667, 0.6667, 0.4455], ["Ga", 0.3333, 1.0, 0.4455], ["Ga", 0.1667, 0.1667, 0.4455], ["Ga", 0.3333, 0.5, 0.4455], ["Ga", 0.5, 0.8333, 0.4455], ["Ga", 0.5, 0.3333, 0.4455], ["Ga", 0.6667, 0.6667, 0.4455], ["Ga", 0.8333, 1.0, 0.4455], ["Ga", 0.6667, 0.1667, 0.4455], ["Ga", 0.8333, 0.5, 0.4455], ["Ga", 0.0, 0.8333, 0.4455], ["Ga", 1.0, 0.3333, 0.4455], ["N", 0.0, 0.5, 0.4314], ["N", 0.1667, 0.8333, 0.4314], ["N", 0.0, 0.0, 0.4314], ["N", 0.1667, 0.3333, 0.4314], ["N", 0.3333, 0.6667, 0.4314], ["N", 0.3333, 0.1667, 0.4314], ["N", 0.5, 0.5, 0.4314], ["N", 0.6667, 0.8333, 0.4314], ["N", 0.5, 0.0, 0.4314], ["N", 0.6667, 0.3333, 0.4314], ["N", 0.8333, 0.6667, 0.4314], ["N", 0.8333, 0.1667, 0.4314], ["Ga", 0.0, 0.5, 0.3884], ["Ga", 0.1667, 0.8333, 0.3884], ["Ga", 0.0, 0.0, 0.3884], ["Ga", 0.1667, 0.3333, 0.3884], ["Ga", 0.3333, 0.6667, 0.3884], ["Ga", 0.3333, 0.1667, 0.3884], ["Ga", 0.5, 0.5, 0.3884], ["Ga", 0.6667, 0.8333, 0.3884], ["Ga", 0.5, 0.0, 0.3884], ["Ga", 0.6667, 0.3333, 0.3884], ["Ga", 0.8333, 0.6667, 0.3884], ["Ga", 0.8333, 0.1667, 0.3884], ["N", 0.1667, 0.6667, 0.3743], ["N", 0.3333, 1.0, 0.3743], ["N", 0.1667, 0.1667, 0.3743], ["N", 0.3333, 0.5, 0.3743], ["N", 0.5, 0.8333, 0.3743], ["N", 0.5, 0.3333, 0.3743], ["N", 0.6667, 0.6667, 0.3743], ["N", 0.8333, 1.0, 0.3743], ["N", 0.6667, 0.1667, 0.3743], ["N", 0.8333, 0.5, 0.3743], ["N", 0.0, 0.8333, 0.3743], ["N", 1.0, 0.3333, 0.3743], ["H", 0.3333, 1.0, 0.3519], ["H", 0.1667, 0.1667, 0.3519], ["H", 0.3333, 0.5, 0.3519], ["H", 0.5, 0.8333, 0.3519], ["H", 0.6667, 0.6667, 0.3519], ["H", 0.6667, 0.1667, 0.3519], ["H", 0.8333, 0.5, 0.3519], ["H", 0.0, 0.8333, 0.3519], ["H", 1.0, 0.3333, 0.3519], ["Ga", 0.0048, 0.4992, 0.0019], ["Ga", 0.1724, 0.8328, 0.9995], ["Ga", 0.0031, 0.9996, 0.0004], ["Ga", 0.1681, 0.3311, 0.0001], ["Ga", 0.3365, 0.6671, 0.0], ["Ga", 0.3373, 0.1646, 0.9996], ["Ga", 0.5046, 0.4984, 0.0007], ["Ga", 0.6712, 0.8338, 0.9994], ["Ga", 0.5015, 0.0, 0.9977], ["Ga", 0.6678, 0.331, 0.9994], ["Ga", 0.8372, 0.666, 0.0013], ["Ga", 0.8396, 0.1668, 0.9982], ["N", 0.1709, 0.667, 0.0143], ["N", 0.3366, 0.9991, 0.0138], ["N", 0.1707, 0.1648, 0.0142], ["N", 0.3377, 0.5007, 0.0139], ["N", 0.504, 0.8342, 0.0131], ["N", 0.5021, 0.3312, 0.0142], ["N", 0.67, 0.667, 0.014], ["N", 0.8362, 0.9998, 0.0137], ["N", 0.6702, 0.1648, 0.0124], ["N", 0.8353, 0.4979, 0.0141], ["N", 0.0047, 0.8328, 0.0139], ["N", 0.0016, 0.3316, 0.0149], ["Ga", 0.1675, 0.6671, 0.0573], ["Ga", 0.3341, 0.0001, 0.0568], ["Ga", 0.1675, 0.1664, 0.057], ["Ga", 0.3337, 0.5001, 0.057], ["Ga", 0.5006, 0.8339, 0.0565], ["Ga", 0.5001, 0.3328, 0.0571], ["Ga", 0.6669, 0.667, 0.0572], ["Ga", 0.8337, 0.0004, 0.0568], ["Ga", 0.6672, 0.1661, 0.0561], ["Ga", 0.8333, 0.4993, 0.0572], ["Ga", 0.0011, 0.8336, 0.057], ["Ga", 0.9999, 0.3324, 0.0573], ["N", 0.0, 0.5, 0.0712], ["N", 0.1667, 0.8333, 0.0712], ["N", 0.0, 0.0, 0.0712], ["N", 0.1667, 0.3333, 0.0712], ["N", 0.3333, 0.6667, 0.0712], ["N", 0.3333, 0.1667, 0.0712], ["N", 0.5, 0.5, 0.0712], ["N", 0.6667, 0.8333, 0.0712], ["N", 0.5, 0.0, 0.0712], ["N", 0.6667, 0.3333, 0.0712], ["N", 0.8333, 0.6667, 0.0712], ["N", 0.8333, 0.1667, 0.0712], ["Ga", 0.0, 0.5, 0.1142], ["Ga", 0.1667, 0.8333, 0.1142], ["Ga", 0.0, 0.0, 0.1142], ["Ga", 0.1667, 0.3333, 0.1142], ["Ga", 0.3333, 0.6667, 0.1142], ["Ga", 0.3333, 0.1667, 0.1142], ["Ga", 0.5, 0.5, 0.1142], ["Ga", 0.6667, 0.8333, 0.1142], ["Ga", 0.5, 0.0, 0.1142], ["Ga", 0.6667, 0.3333, 0.1142], ["Ga", 0.8333, 0.6667, 0.1142], ["Ga", 0.8333, 0.1667, 0.1142], ["N", 0.1667, 0.6667, 0.1282], ["N", 0.3333, 1.0, 0.1282], ["N", 0.1667, 0.1667, 0.1282], ["N", 0.3333, 0.5, 0.1282], ["N", 0.5, 0.8333, 0.1282], ["N", 0.5, 0.3333, 0.1282], ["N", 0.6667, 0.6667, 0.1282], ["N", 0.8333, 1.0, 0.1282], ["N", 0.6667, 0.1667, 0.1282], ["N", 0.8333, 0.5, 0.1282], ["N", 0.0, 0.8333, 0.1282], ["N", 1.0, 0.3333, 0.1282], ["Ga", 0.1667, 0.6667, 0.1713], ["Ga", 0.3333, 1.0, 0.1713], ["Ga", 0.1667, 0.1667, 0.1713], ["Ga", 0.3333, 0.5, 0.1713], ["Ga", 0.5, 0.8333, 0.1713], ["Ga", 0.5, 0.3333, 0.1713], ["Ga", 0.6667, 0.6667, 0.1713], ["Ga", 0.8333, 1.0, 0.1713], ["Ga", 0.6667, 0.1667, 0.1713], ["Ga", 0.8333, 0.5, 0.1713], ["Ga", 0.0, 0.8333, 0.1713], ["Ga", 1.0, 0.3333, 0.1713], ["N", 0.0, 0.5, 0.1853], ["N", 0.1667, 0.8333, 0.1853], ["N", 0.0, 0.0, 0.1853], ["N", 0.1667, 0.3333, 0.1853], ["N", 0.3333, 0.6667, 0.1853], ["N", 0.3333, 0.1667, 0.1853], ["N", 0.5, 0.5, 0.1853], ["N", 0.6667, 0.8333, 0.1853], ["N", 0.5, 0.0, 0.1853], ["N", 0.6667, 0.3333, 0.1853], ["N", 0.8333, 0.6667, 0.1853], ["N", 0.8333, 0.1667, 0.1853], ["Ga", 0.0, 0.5, 0.2283], ["Ga", 0.1667, 0.8333, 0.2283], ["Ga", 0.0, 0.0, 0.2283], ["Ga", 0.1667, 0.3333, 0.2283], ["Ga", 0.3333, 0.6667, 0.2283], ["Ga", 0.3333, 0.1667, 0.2283], ["Ga", 0.5, 0.5, 0.2283], ["Ga", 0.6667, 0.8333, 0.2283], ["Ga", 0.5, 0.0, 0.2283], ["Ga", 0.6667, 0.3333, 0.2283], ["Ga", 0.8333, 0.6667, 0.2283], ["Ga", 0.8333, 0.1667, 0.2283], ["N", 0.1667, 0.6667, 0.2424], ["N", 0.3333, 1.0, 0.2424], ["N", 0.1667, 0.1667, 0.2424], ["N", 0.3333, 0.5, 0.2424], ["N", 0.5, 0.8333, 0.2424], ["N", 0.5, 0.3333, 0.2424], ["N", 0.6667, 0.6667, 0.2424], ["N", 0.8333, 1.0, 0.2424], ["N", 0.6667, 0.1667, 0.2424], ["N", 0.8333, 0.5, 0.2424], ["N", 0.0, 0.8333, 0.2424], ["N", 1.0, 0.3333, 0.2424], ["H", 0.3333, 1.0, 0.2648], ["H", 0.1667, 0.1667, 0.2648], ["H", 0.3333, 0.5, 0.2648], ["H", 0.5, 0.8333, 0.2648], ["H", 0.6667, 0.6667, 0.2648], ["H", 0.6667, 0.1667, 0.2648], ["H", 0.8333, 0.5, 0.2648], ["H", 0.0, 0.8333, 0.2648], ["H", 1.0, 0.3333, 0.2648], ["Sc", 0.3398, 0.495, 0.9409], ["Sc", 0.8201, 0.8426, 0.7479], ["O", 0.2464, 0.0952, 0.8543], ["O", 0.6555, 0.5018, 0.7037], ["O", 0.824, 0.8184, 0.7987], ["O", 0.663, 0.8194, 0.657], ["Al", 0.6679, 0.1721, 0.678], ["O", 0.1823, 0.2818, 0.8076], ["O", 0.8454, 0.4954, 0.8521], ["O", 0.6809, 0.8372, 0.9581], ["Al", 0.345, 0.0, 0.9326], ["N", 0.8619, 0.8273, 0.9056], ["O", 0.1858, 0.0226, 0.7057], ["O", 0.5095, 0.521, 0.6582], ["O", 0.0256, 0.9754, 0.7588], ["O", 0.8651, 0.3384, 0.9174], ["O", 0.3404, 0.6532, 0.6583], ["Sc", 0.1785, 0.6695, 0.9302], ["O", 0.666, 0.3427, 0.9587], ["Al", 0.0661, 0.7093, 0.747], ["O", 0.1547, 0.6248, 0.7602], ["O", 0.7094, 0.6623, 0.8459], ["O", 0.1816, 0.3495, 0.6567], ["Sc", 0.51, 0.8421, 0.6833], ["Sc", 0.1774, 0.1694, 0.937], ["O", 0.5542, 0.7965, 0.8507], ["N", 0.7335, 0.2105, 0.8645], ["Al", 0.4863, 0.6626, 0.7446], ["O", 0.8724, 0.3261, 0.8101], ["Sc", 0.5087, 0.3278, 0.9312], ["O", 0.4887, 0.0129, 0.7859], ["Al", 0.2095, 0.9281, 0.8393], ["O", 0.9439, 0.7068, 0.7731], ["O", 0.3388, 0.8422, 0.9136], ["Sc", 0.5029, 0.3348, 0.68], ["Sc", 0.231, 0.0467, 0.7541], ["O", 0.7742, 0.9918, 0.7528], ["O", 0.3383, 0.6684, 0.9583], ["O", 0.6972, 0.0018, 0.8108], ["O", 0.0043, 0.9934, 0.9591], ["Sc", 0.1738, 0.1779, 0.6838], ["O", 0.3322, 0.6506, 0.8089], ["Sc", 0.8487, 0.0035, 0.9305], ["O", 0.6746, 0.3301, 0.6563], ["O", 0.3353, 0.3443, 0.9126], ["O", 0.3428, 0.3529, 0.6996], ["Sc", 0.0015, 0.3364, 0.6768], ["O", 0.6824, 0.0294, 0.6986], ["Al", 0.1586, 0.4854, 0.7436], ["Al", 0.5613, 0.2039, 0.7802], ["Al", 0.6335, 0.9867, 0.7739], ["O", 0.2261, 0.8723, 0.752], ["O", 0.5082, 0.4626, 0.7956], ["Al", 0.0129, 0.3451, 0.9425], ["O", 0.8446, 0.6668, 0.9601], ["O", 0.6866, 0.5075, 0.9108], ["Sc", 0.7209, 0.596, 0.7999], ["N", 0.7183, 0.4228, 0.7724], ["Sc", 0.686, 0.6731, 0.9338], ["O", 0.483, 0.9887, 0.9573], ["Sc", 0.6726, 0.1628, 0.9072], ["Sc", 0.3342, 0.4747, 0.8012], ["Sc", 0.1724, 0.6735, 0.6833], ["Al", 0.6711, 0.6646, 0.6829], ["Sc", 0.0515, 0.0028, 0.8779], ["O", 0.1782, 0.8286, 0.9584], ["O", 0.4287, 0.2179, 0.7597], ["Al", 0.7394, 0.3282, 0.8348], ["O", 0.1445, 0.4687, 0.9139], ["Sc", 0.8661, 0.6693, 0.8753], ["O", 0.5153, 0.6598, 0.913], ["Al", 0.8444, 0.357, 0.7738], ["Sc", 0.5536, 0.0417, 0.8344], ["Sc", 0.3446, 0.0078, 0.6835], ["Sc", 0.2238, 0.3933, 0.8796], ["Sc", 0.378, 0.2571, 0.83], ["O", 0.1754, 0.9602, 0.8023], ["N", 0.1639, 0.3302, 0.9594], ["O", 0.9949, 0.6465, 0.9103], ["O", 0.0089, 0.0062, 0.6573], ["Sc", 0.8352, 0.5012, 0.6877], ["O", 0.9827, 0.3515, 0.7525], ["O", 0.5174, 0.0127, 0.656], ["O", 0.4951, 0.6575, 0.7042], ["N", 0.3418, 0.8761, 0.8358], ["Sc", 0.5644, 0.4292, 0.7503], ["O", 0.1676, 0.8361, 0.6579], ["Al", 0.343, 0.5054, 0.6816], ["O", 0.7056, 0.1813, 0.7616], ["O", 0.1809, 0.9946, 0.9146], ["Sc", 0.0137, 0.8337, 0.9356], ["O", 0.0311, 0.1415, 0.9062], ["O", 0.5121, 0.4986, 0.9595], ["O", 0.3253, 0.5098, 0.7554], ["O", 0.3942, 0.4213, 0.8511], ["O", 0.4856, 0.1529, 0.9116], ["O", 0.9404, 0.0379, 0.8444], ["O", 0.9897, 0.1719, 0.7014], ["O", 0.3195, 0.5936, 0.8691], ["Sc", 0.8333, 0.9898, 0.679], ["Sc", 0.5262, 0.6179, 0.8699], ["Sc", 0.325, 0.8079, 0.784], ["O", 0.0098, 0.4962, 0.9607], ["Sc", 0.8369, 0.1681, 0.7306], ["N", 0.8195, 0.8241, 0.7028], ["O", 0.5199, 0.1757, 0.6981], ["O", 0.6342, 0.6478, 0.7552], ["O", 0.3315, 0.1692, 0.6566], ["O", 0.3449, 0.8379, 0.6995], ["Sc", 0.9294, 0.3947, 0.8763], ["Al", 0.0024, 0.8712, 0.7909], ["Al", 0.3691, 0.731, 0.8444], ["O", 0.6767, 0.987, 0.9109], ["O", 0.8224, 0.6595, 0.6591], ["O", 0.8708, 0.1748, 0.9576], ["O", 0.4966, 0.814, 0.7596], ["O", 0.825, 0.3127, 0.6998], ["N", 0.5569, 0.2327, 0.821], ["N", 0.008, 0.6682, 0.7081], ["Sc", 0.5075, 0.8408, 0.9329], ["O", 0.8293, 0.1735, 0.6543], ["O", 0.036, 0.8265, 0.8547], ["Sc", 0.9999, 0.8335, 0.6863], ["O", 0.344, 0.1575, 0.9582], ["Sc", 0.7528, 0.8783, 0.8341], ["Sc", 0.9847, 0.2152, 0.8228], ["Sc", 0.8374, 0.4942, 0.9382], ["O", 0.1803, 0.4961, 0.7036], ["O", 0.0548, 0.3408, 0.8562], ["O", 0.0032, 0.5084, 0.6575]]}, "structure_after_r2scan": {"lattice_angstrom": [[9.567, 5.524, 0.0], [-9.567, 5.524, 0.0], [0.0, 0.0, 45.495]], "sites_fractional": [["Ga", 0.9985, 0.503, 0.6167], ["Ga", 0.165, 0.8346, 0.6176], ["Ga", 0.9999, 0.0008, 0.6168], ["Ga", 0.1683, 0.3363, 0.6162], ["Ga", 0.3325, 0.6648, 0.6178], ["Ga", 0.3311, 0.1674, 0.6163], ["Ga", 0.5004, 0.5048, 0.6173], ["Ga", 0.6631, 0.8309, 0.6165], ["Ga", 0.5001, 0.0022, 0.6159], ["Ga", 0.667, 0.3341, 0.6162], ["Ga", 0.8302, 0.666, 0.6183], ["Ga", 0.8303, 0.1677, 0.6146], ["N", 0.1674, 0.6685, 0.6035], ["N", 0.3315, 0.0006, 0.6029], ["N", 0.1649, 0.1679, 0.6026], ["N", 0.3341, 0.5015, 0.6025], ["N", 0.4973, 0.8327, 0.603], ["N", 0.4992, 0.3362, 0.6034], ["N", 0.6667, 0.6672, 0.6026], ["N", 0.8315, 0.999, 0.6029], ["N", 0.6644, 0.168, 0.6013], ["N", 0.8328, 0.5023, 0.6028], ["N", 0.9975, 0.8325, 0.6035], ["N", 0.0007, 0.3365, 0.6027], ["Ga", 0.1672, 0.6672, 0.5602], ["Ga", 0.3329, 0.9999, 0.5598], ["Ga", 0.1664, 0.1668, 0.5596], ["Ga", 0.3339, 0.5005, 0.5597], ["Ga", 0.4995, 0.833, 0.5599], ["Ga", 0.5, 0.334, 0.5601], ["Ga", 0.667, 0.6666, 0.5598], ["Ga", 0.8331, 0.9994, 0.5597], ["Ga", 0.6661, 0.1669, 0.559], ["Ga", 0.8334, 0.5007, 0.5598], ["Ga", 0.9994, 0.8328, 0.5602], ["Ga", 0.0006, 0.3343, 0.5597], ["N", 0.0, 0.5, 0.5456], ["N", 0.1667, 0.8333, 0.5456], ["N", 0.0, 0.0, 0.5456], ["N", 0.1667, 0.3333, 0.5456], ["N", 0.3333, 0.6667, 0.5456], ["N", 0.3333, 0.1667, 0.5456], ["N", 0.5, 0.5, 0.5456], ["N", 0.6667, 0.8333, 0.5456], ["N", 0.5, 0.0, 0.5456], ["N", 0.6667, 0.3333, 0.5456], ["N", 0.8333, 0.6667, 0.5456], ["N", 0.8333, 0.1667, 0.5456], ["Ga", 0.0, 0.5, 0.5025], ["Ga", 0.1667, 0.8333, 0.5025], ["Ga", 0.0, 0.0, 0.5025], ["Ga", 0.1667, 0.3333, 0.5025], ["Ga", 0.3333, 0.6667, 0.5025], ["Ga", 0.3333, 0.1667, 0.5025], ["Ga", 0.5, 0.5, 0.5025], ["Ga", 0.6667, 0.8333, 0.5025], ["Ga", 0.5, 0.0, 0.5025], ["Ga", 0.6667, 0.3333, 0.5025], ["Ga", 0.8333, 0.6667, 0.5025], ["Ga", 0.8333, 0.1667, 0.5025], ["N", 0.1667, 0.6667, 0.4885], ["N", 0.3333, 1.0, 0.4885], ["N", 0.1667, 0.1667, 0.4885], ["N", 0.3333, 0.5, 0.4885], ["N", 0.5, 0.8333, 0.4885], ["N", 0.5, 0.3333, 0.4885], ["N", 0.6667, 0.6667, 0.4885], ["N", 0.8333, 1.0, 0.4885], ["N", 0.6667, 0.1667, 0.4885], ["N", 0.8333, 0.5, 0.4885], ["N", 0.0, 0.8333, 0.4885], ["N", 1.0, 0.3333, 0.4885], ["Ga", 0.1667, 0.6667, 0.4455], ["Ga", 0.3333, 1.0, 0.4455], ["Ga", 0.1667, 0.1667, 0.4455], ["Ga", 0.3333, 0.5, 0.4455], ["Ga", 0.5, 0.8333, 0.4455], ["Ga", 0.5, 0.3333, 0.4455], ["Ga", 0.6667, 0.6667, 0.4455], ["Ga", 0.8333, 1.0, 0.4455], ["Ga", 0.6667, 0.1667, 0.4455], ["Ga", 0.8333, 0.5, 0.4455], ["Ga", 0.0, 0.8333, 0.4455], ["Ga", 1.0, 0.3333, 0.4455], ["N", 0.0, 0.5, 0.4314], ["N", 0.1667, 0.8333, 0.4314], ["N", 0.0, 0.0, 0.4314], ["N", 0.1667, 0.3333, 0.4314], ["N", 0.3333, 0.6667, 0.4314], ["N", 0.3333, 0.1667, 0.4314], ["N", 0.5, 0.5, 0.4314], ["N", 0.6667, 0.8333, 0.4314], ["N", 0.5, 0.0, 0.4314], ["N", 0.6667, 0.3333, 0.4314], ["N", 0.8333, 0.6667, 0.4314], ["N", 0.8333, 0.1667, 0.4314], ["Ga", 0.0, 0.5, 0.3884], ["Ga", 0.1667, 0.8333, 0.3884], ["Ga", 0.0, 0.0, 0.3884], ["Ga", 0.1667, 0.3333, 0.3884], ["Ga", 0.3333, 0.6667, 0.3884], ["Ga", 0.3333, 0.1667, 0.3884], ["Ga", 0.5, 0.5, 0.3884], ["Ga", 0.6667, 0.8333, 0.3884], ["Ga", 0.5, 0.0, 0.3884], ["Ga", 0.6667, 0.3333, 0.3884], ["Ga", 0.8333, 0.6667, 0.3884], ["Ga", 0.8333, 0.1667, 0.3884], ["N", 0.1667, 0.6667, 0.3743], ["N", 0.3333, 1.0, 0.3743], ["N", 0.1667, 0.1667, 0.3743], ["N", 0.3333, 0.5, 0.3743], ["N", 0.5, 0.8333, 0.3743], ["N", 0.5, 0.3333, 0.3743], ["N", 0.6667, 0.6667, 0.3743], ["N", 0.8333, 1.0, 0.3743], ["N", 0.6667, 0.1667, 0.3743], ["N", 0.8333, 0.5, 0.3743], ["N", 0.0, 0.8333, 0.3743], ["N", 1.0, 0.3333, 0.3743], ["H", 0.3333, 1.0, 0.3519], ["H", 0.1667, 0.1667, 0.3519], ["H", 0.3333, 0.5, 0.3519], ["H", 0.5, 0.8333, 0.3519], ["H", 0.6667, 0.6667, 0.3519], ["H", 0.6667, 0.1667, 0.3519], ["H", 0.8333, 0.5, 0.3519], ["H", 0.0, 0.8333, 0.3519], ["H", 1.0, 0.3333, 0.3519], ["Ga", 0.0024, 0.4991, 0.0017], ["Ga", 0.1698, 0.8329, 0.9995], ["Ga", 0.0008, 0.9995, 0.0003], ["Ga", 0.1654, 0.3308, 0.0001], ["Ga", 0.3342, 0.667, 1.0], ["Ga", 0.3346, 0.1643, 0.9997], ["Ga", 0.5021, 0.4982, 0.0007], ["Ga", 0.6691, 0.834, 0.9995], ["Ga", 0.4989, 0.9998, 0.9979], ["Ga", 0.6654, 0.3308, 0.9994], ["Ga", 0.8351, 0.6663, 0.0012], ["Ga", 0.8377, 0.1671, 0.9983], ["N", 0.1687, 0.6671, 0.0143], ["N", 0.3343, 0.9988, 0.014], ["N", 0.1684, 0.1644, 0.0142], ["N", 0.3356, 0.5008, 0.014], ["N", 0.5019, 0.8341, 0.0132], ["N", 0.5002, 0.3311, 0.0142], ["N", 0.6682, 0.667, 0.014], ["N", 0.8344, 1.0, 0.0138], ["N", 0.6683, 0.1648, 0.0125], ["N", 0.8333, 0.4981, 0.0141], ["N", 0.0027, 0.833, 0.0139], ["N", 0.9993, 0.332, 0.015], ["Ga", 0.1673, 0.6671, 0.0571], ["Ga", 0.3337, 1.0, 0.0567], ["Ga", 0.1672, 0.1665, 0.0569], ["Ga", 0.3334, 0.5002, 0.0568], ["Ga", 0.5004, 0.8339, 0.0564], ["Ga", 0.4999, 0.3328, 0.057], ["Ga", 0.6667, 0.667, 0.057], ["Ga", 0.8335, 0.0004, 0.0567], ["Ga", 0.667, 0.1661, 0.056], ["Ga", 0.833, 0.4994, 0.057], ["Ga", 0.0009, 0.8337, 0.0569], ["Ga", 0.9996, 0.3326, 0.0572], ["N", 0.0, 0.5, 0.0712], ["N", 0.1667, 0.8333, 0.0712], ["N", 0.0, 0.0, 0.0712], ["N", 0.1667, 0.3333, 0.0712], ["N", 0.3333, 0.6667, 0.0712], ["N", 0.3333, 0.1667, 0.0712], ["N", 0.5, 0.5, 0.0712], ["N", 0.6667, 0.8333, 0.0712], ["N", 0.5, 0.0, 0.0712], ["N", 0.6667, 0.3333, 0.0712], ["N", 0.8333, 0.6667, 0.0712], ["N", 0.8333, 0.1667, 0.0712], ["Ga", 0.0, 0.5, 0.1142], ["Ga", 0.1667, 0.8333, 0.1142], ["Ga", 0.0, 0.0, 0.1142], ["Ga", 0.1667, 0.3333, 0.1142], ["Ga", 0.3333, 0.6667, 0.1142], ["Ga", 0.3333, 0.1667, 0.1142], ["Ga", 0.5, 0.5, 0.1142], ["Ga", 0.6667, 0.8333, 0.1142], ["Ga", 0.5, 0.0, 0.1142], ["Ga", 0.6667, 0.3333, 0.1142], ["Ga", 0.8333, 0.6667, 0.1142], ["Ga", 0.8333, 0.1667, 0.1142], ["N", 0.1667, 0.6667, 0.1282], ["N", 0.3333, 1.0, 0.1282], ["N", 0.1667, 0.1667, 0.1282], ["N", 0.3333, 0.5, 0.1282], ["N", 0.5, 0.8333, 0.1282], ["N", 0.5, 0.3333, 0.1282], ["N", 0.6667, 0.6667, 0.1282], ["N", 0.8333, 1.0, 0.1282], ["N", 0.6667, 0.1667, 0.1282], ["N", 0.8333, 0.5, 0.1282], ["N", 0.0, 0.8333, 0.1282], ["N", 1.0, 0.3333, 0.1282], ["Ga", 0.1667, 0.6667, 0.1713], ["Ga", 0.3333, 1.0, 0.1713], ["Ga", 0.1667, 0.1667, 0.1713], ["Ga", 0.3333, 0.5, 0.1713], ["Ga", 0.5, 0.8333, 0.1713], ["Ga", 0.5, 0.3333, 0.1713], ["Ga", 0.6667, 0.6667, 0.1713], ["Ga", 0.8333, 1.0, 0.1713], ["Ga", 0.6667, 0.1667, 0.1713], ["Ga", 0.8333, 0.5, 0.1713], ["Ga", 0.0, 0.8333, 0.1713], ["Ga", 1.0, 0.3333, 0.1713], ["N", 0.0, 0.5, 0.1853], ["N", 0.1667, 0.8333, 0.1853], ["N", 0.0, 0.0, 0.1853], ["N", 0.1667, 0.3333, 0.1853], ["N", 0.3333, 0.6667, 0.1853], ["N", 0.3333, 0.1667, 0.1853], ["N", 0.5, 0.5, 0.1853], ["N", 0.6667, 0.8333, 0.1853], ["N", 0.5, 0.0, 0.1853], ["N", 0.6667, 0.3333, 0.1853], ["N", 0.8333, 0.6667, 0.1853], ["N", 0.8333, 0.1667, 0.1853], ["Ga", 0.0, 0.5, 0.2283], ["Ga", 0.1667, 0.8333, 0.2283], ["Ga", 0.0, 0.0, 0.2283], ["Ga", 0.1667, 0.3333, 0.2283], ["Ga", 0.3333, 0.6667, 0.2283], ["Ga", 0.3333, 0.1667, 0.2283], ["Ga", 0.5, 0.5, 0.2283], ["Ga", 0.6667, 0.8333, 0.2283], ["Ga", 0.5, 0.0, 0.2283], ["Ga", 0.6667, 0.3333, 0.2283], ["Ga", 0.8333, 0.6667, 0.2283], ["Ga", 0.8333, 0.1667, 0.2283], ["N", 0.1667, 0.6667, 0.2424], ["N", 0.3333, 1.0, 0.2424], ["N", 0.1667, 0.1667, 0.2424], ["N", 0.3333, 0.5, 0.2424], ["N", 0.5, 0.8333, 0.2424], ["N", 0.5, 0.3333, 0.2424], ["N", 0.6667, 0.6667, 0.2424], ["N", 0.8333, 1.0, 0.2424], ["N", 0.6667, 0.1667, 0.2424], ["N", 0.8333, 0.5, 0.2424], ["N", 0.0, 0.8333, 0.2424], ["N", 1.0, 0.3333, 0.2424], ["H", 0.3333, 1.0, 0.2648], ["H", 0.1667, 0.1667, 0.2648], ["H", 0.3333, 0.5, 0.2648], ["H", 0.5, 0.8333, 0.2648], ["H", 0.6667, 0.6667, 0.2648], ["H", 0.6667, 0.1667, 0.2648], ["H", 0.8333, 0.5, 0.2648], ["H", 0.0, 0.8333, 0.2648], ["H", 1.0, 0.3333, 0.2648], ["Sc", 0.3339, 0.4945, 0.9403], ["Sc", 0.8045, 0.8379, 0.7486], ["O", 0.2354, 0.0968, 0.8543], ["O", 0.6475, 0.5014, 0.7038], ["O", 0.8104, 0.8135, 0.7986], ["O", 0.655, 0.8176, 0.6574], ["Al", 0.6599, 0.171, 0.6783], ["O", 0.1586, 0.2793, 0.8068], ["O", 0.8283, 0.4929, 0.852], ["O", 0.6749, 0.8354, 0.9584], ["Al", 0.3375, 0.9977, 0.9329], ["N", 0.8546, 0.8274, 0.9062], ["O", 0.1772, 0.021, 0.7063], ["O", 0.5024, 0.52, 0.6586], ["O", 0.009, 0.9621, 0.7583], ["O", 0.859, 0.337, 0.9172], ["O", 0.3325, 0.6519, 0.6589], ["Sc", 0.1712, 0.6677, 0.9298], ["O", 0.6607, 0.3431, 0.959], ["Al", 0.0561, 0.7061, 0.7484], ["O", 0.1463, 0.6221, 0.7607], ["O", 0.6936, 0.6611, 0.8463], ["O", 0.1751, 0.3495, 0.6573], ["Sc", 0.5025, 0.8405, 0.6842], ["Sc", 0.1723, 0.1685, 0.9369], ["O", 0.5412, 0.8009, 0.8511], ["N", 0.723, 0.2091, 0.8648], ["Al", 0.4737, 0.6578, 0.7454], ["O", 0.8575, 0.324, 0.8106], ["Sc", 0.502, 0.3272, 0.9311], ["O", 0.4793, 0.0099, 0.7867], ["Al", 0.1977, 0.9301, 0.8391], ["O", 0.9359, 0.6984, 0.7755], ["O", 0.3322, 0.8414, 0.9138], ["Sc", 0.4953, 0.3336, 0.6805], ["Sc", 0.2167, 0.0418, 0.7554], ["O", 0.7639, 0.9902, 0.7531], ["O", 0.3323, 0.6669, 0.9585], ["O", 0.6935, 0.0058, 0.8108], ["O", 0.9998, 0.9931, 0.9593], ["Sc", 0.1658, 0.1769, 0.6846], ["O", 0.3199, 0.6486, 0.81], ["Sc", 0.843, 0.0031, 0.9306], ["O", 0.6667, 0.3279, 0.6567], ["O", 0.3288, 0.3432, 0.9126], ["O", 0.3356, 0.3522, 0.7004], ["Sc", 0.9935, 0.336, 0.6777], ["O", 0.6738, 0.0286, 0.699], ["Al", 0.1477, 0.4821, 0.7441], ["Al", 0.5497, 0.2008, 0.7807], ["Al", 0.6238, 0.9858, 0.7742], ["O", 0.2149, 0.8688, 0.7533], ["O", 0.4916, 0.4546, 0.7967], ["Al", 0.0073, 0.3445, 0.9424], ["O", 0.8393, 0.6663, 0.9601], ["O", 0.6811, 0.5067, 0.9111], ["Sc", 0.7049, 0.591, 0.8007], ["N", 0.7009, 0.4155, 0.7731], ["Sc", 0.6796, 0.6727, 0.9336], ["O", 0.4756, 0.986, 0.9579], ["Sc", 0.6655, 0.1615, 0.9076], ["Sc", 0.3162, 0.469, 0.8027], ["Sc", 0.1645, 0.6726, 0.6841], ["Al", 0.663, 0.6624, 0.6829], ["Sc", 0.0415, 0.0036, 0.8776], ["O", 0.1729, 0.8287, 0.9585], ["O", 0.4137, 0.2121, 0.7611], ["Al", 0.7246, 0.3251, 0.835], ["O", 0.1391, 0.467, 0.9145], ["Sc", 0.8546, 0.6681, 0.8752], ["O", 0.5081, 0.6593, 0.913], ["Al", 0.8314, 0.3552, 0.7742], ["Sc", 0.5419, 0.0367, 0.8345], ["Sc", 0.3368, 0.0069, 0.6842], ["Sc", 0.2105, 0.3889, 0.8796], ["Sc", 0.3704, 0.2561, 0.8294], ["O", 0.1617, 0.965, 0.8025], ["N", 0.1586, 0.3294, 0.9596], ["O", 0.9877, 0.6476, 0.9104], ["O", 0.0018, 0.0057, 0.6578], ["Sc", 0.8262, 0.5006, 0.6881], ["O", 0.9706, 0.3506, 0.7529], ["O", 0.5102, 0.0122, 0.6565], ["O", 0.4844, 0.6547, 0.705], ["N", 0.3286, 0.876, 0.8364], ["Sc", 0.5472, 0.4229, 0.7515], ["O", 0.161, 0.8351, 0.6584], ["Al", 0.3345, 0.504, 0.6822], ["O", 0.6941, 0.1788, 0.7619], ["O", 0.1753, 0.9944, 0.9149], ["Sc", 0.0084, 0.8328, 0.9352], ["O", 0.0248, 0.1422, 0.9064], ["O", 0.5053, 0.4978, 0.9596], ["O", 0.3135, 0.5055, 0.7561], ["O", 0.3766, 0.4193, 0.8504], ["O", 0.4786, 0.1508, 0.9127], ["O", 0.9252, 0.034, 0.8453], ["O", 0.9818, 0.1708, 0.7019], ["O", 0.3072, 0.5936, 0.8699], ["Sc", 0.8253, 0.9892, 0.6794], ["Sc", 0.5097, 0.6177, 0.8694], ["Sc", 0.3159, 0.8038, 0.7844], ["O", 0.0037, 0.4951, 0.9607], ["Sc", 0.827, 0.1666, 0.7312], ["N", 0.8095, 0.822, 0.7031], ["O", 0.5126, 0.1752, 0.6986], ["O", 0.6206, 0.6418, 0.7564], ["O", 0.3243, 0.1681, 0.6571], ["O", 0.3376, 0.8373, 0.7002], ["Sc", 0.9148, 0.3904, 0.8755], ["Al", 0.9885, 0.8645, 0.7913], ["Al", 0.3545, 0.7307, 0.8451], ["O", 0.6698, 0.9865, 0.9118], ["O", 0.8149, 0.6582, 0.6594], ["O", 0.8669, 0.1756, 0.9578], ["O", 0.4882, 0.8106, 0.7606], ["O", 0.816, 0.3112, 0.7001], ["N", 0.5429, 0.2272, 0.8217], ["N", 0.9993, 0.6666, 0.709], ["Sc", 0.5004, 0.8391, 0.9328], ["O", 0.8223, 0.1724, 0.6547], ["O", 0.0248, 0.8268, 0.8547], ["Sc", 0.9923, 0.8335, 0.6873], ["O", 0.338, 0.1572, 0.9586], ["Sc", 0.7399, 0.8763, 0.834], ["Sc", 0.9641, 0.2098, 0.8231], ["Sc", 0.8312, 0.4936, 0.9378], ["O", 0.1714, 0.4944, 0.7042], ["O", 0.042, 0.337, 0.8565], ["O", 0.9966, 0.508, 0.6579]]}, "definitions": "The barrier for holes is the channel's valence edge less the insulator's, and that for electrons is the insulator's conduction edge less the channel's. By our own rule, the glass's valence edge passes over one filled level for every 20 anions, which in oxides usually puts it 0.2 to 0.7 eV under the highest, and with nitrogen can put it further. Its conduction edge passes over up to as many empty levels that are spread over fewer than ten atoms.", "run_times": ["r²SCAN and HSE06 on the channel's crystal (4 atoms): 11 s on 16 vCPUs (Intel Xeon).", "melt, quench and vibrations of the glass with PET-MAD, 6 runs (114 atoms): 1,691 to 1,789 s each on 4 vCPUs (AMD EPYC).", "r²SCAN relaxation of the glass in the DFT code, 6 runs (114 atoms): 129 to 417 s each on 16 vCPUs (AMD EPYC, Intel Xeon).", "levels of the glass in the DFT code, once with HSE06 and twice with dielectric-dependent PBE0, 6 runs (114 atoms): 328 to 854 s each on 16 vCPUs (Intel Xeon).", "melt and quench of the insulator on the channel with PET-MAD, 10 runs (298 atoms): 1,222 to 1,636 s each on 16 vCPUs (AMD EPYC).", "r²SCAN relaxation of the stack in the DFT code, 10 runs (388 atoms): 391 to 785 s each on 16 vCPUs (AMD EPYC, Intel Xeon)."]}